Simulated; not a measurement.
{"formula": "Zr2NbZn", "space_group": "P4/mmm", "property": "surface energy and work function", "of": {"face": "(1 0 1)", "termination": "half a plane of Nb, with Zr at 0.76 Å beneath it as cut"}, "method": {"name": "r²SCAN on a slab", "program": "dft", "known_error": "In our r²SCAN tests, work functions were 0.2 eV too low on average and up to 0.7 (37 faces of 16 crystals), and five elements' mean surface energies within 21% of measurement; compounds' are untested."}, "notes": ["The surface stress is rough: in our test on one face of a metal, it went from 0.8 to 1.9 N/m with the mesh and the thickness.", "The cut leaves half of one plane on each side, and a face that ends in a whole plane can have very different values.", "The slab is bare and stoichiometric. A learned potential (PET-OMat) chose its cut and starting positions, from which r²SCAN relaxed it. A reconstruction may have been missed, and no other thickness was tried."], "structure": {"cell": {"a": 3.464, "c": 6.461}, "sites": [["Zr", "2g", 0, 0, 0.2509], ["Nb", "1c", 0.5, 0.5, 0], ["Zn", "1d", 0.5, 0.5, 0.5]], "relaxed_in": "r²SCAN", "starting_structure": "a calculated one from the Alexandria database", "slab": {"atoms": 40, "thickness_A": 15.3, "surface_cell": {"a": 3.46, "b": 14.66, "gamma": 90.0}}}, "values": {"surface_energy_J_per_m2": 1.93, "work_function_eV": 3.47, "tensile_surface_stress_averaged_over_directions_N_per_m": 1.0, "outer_atoms_move_out_from_slab_middle_A": {"Nb": -0.33}}, "ground_state": {"method": "r²SCAN", "program": "dft", "energy_above_hull_meV_per_atom": 55, "magnetic_order": "none"}, "notes_on_the_results": {"notes": ["The cut breaks 15.7 Zr–Nb (2.94 Å), 15.7 Zr–Zn (2.93 Å), 11.8 Zr–Zr (3.22 to 3.46 Å), 3.9 Nb–Nb (3.46 Å) and 3.9 Nb–Zn (3.23 Å) bonds per nm², for the two new faces together.", "Another cut of this face gives 1.94 J/m², as the mean of its two sides."]}, "run_times": {"this_property": ["The learned potential PET-OMat, first guess at the structure, which DFT may not use (4 atoms): 14 s on 4 vCPUs (AMD EPYC).", "The learned potential PET-OMat, screening and relaxations of candidate slabs, 3 runs (at most 112 atoms): from 29 s (1 face) to 1.9 min (14 faces) on 16 vCPUs (AMD EPYC), summing to 3.0 min.", "r²SCAN relaxation in a fixed cell (8 atoms, 121 k-points, cell with vacuum, 4 steps): 30 s on 4 vCPUs (Intel Xeon).", "r²SCAN relaxation in a fixed cell, 4 runs (cell with vacuum): from 34 s (16 atoms, 66 k-points, 5 steps) to 3.2 min (40 atoms, 33 k-points, 6 steps) on 16 vCPUs (Intel Xeon), summing to 5.6 min.", "r²SCAN single point, 5 runs: from 27 s (4 atoms, 2,816 k-points) to 1.8 min (8 atoms, 1,408 k-points) on 4 vCPUs, summing to 4.9 min.", "r²SCAN single point, 5 runs: from 18 s (8 atoms, 1,408 k-points) to 85 s (20 atoms, 144 k-points, cell with vacuum) on 16 vCPUs, summing to 3.6 min.", "Together these used 3.6 vCPU-hours.", "These runs were for 5 cuts of its faces together."]}}